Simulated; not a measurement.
{"formula": "AgCoO2", "space_group": "P6_3/mmc", "property": "point defect", "of": {"defect": "interstitial O"}, "method": {"name": "HSE06 supercell at one k-point, with the atoms held where r²SCAN left them after a search in PBEsol, and corrected for its size", "program": "VASP 6.6.1, with our DFT code for the band gap and the permittivities, and pydefect 0.10.1 for the correction"}, "notes": ["Charges from 0 to −2 were calculated, in a supercell of 96 atoms whose images lie 9.9 Å apart. There, at one mean-value k-point, away from Γ, VASP relaxed eleven defect structures with PBEsol, and then, with r²SCAN, the best at each charge that the defect held. A relaxation stops, often at its first step in the second functional, once it is predicted to gain under 4 meV more in the first or 8 meV in the second, and that gain is counted. One that runs out of steps may have up to 50 meV left. The size correction (after Kumagai and Oba) uses a static permittivity of 11.3 to 13.0 by axis.", "Only its likeliest places were calculated, so a lower one may have been missed. Only the nearest neighbours are listed, so longer bonds may be left out. The host's Co may turn high-spin beside a defect, which wasn't sought, so lower states may have been missed.", "HSE06 may make the gap of a non-magnetic compound of Co far too wide, as it does pyrite's by over 1 eV, so levels may lie nearer one edge or both than is given.", "The remaining notes are on the crystal's structure and ground state.", "r²SCAN puts Cu's and Ag's filled d levels too high, so such a compound's gap is typically 0.8 to 1.5 eV too narrow, and can close."], "caution": "Some of these results are doubtful; see the notes after them.", "structure": {"cell": {"a": 2.859, "c": 12.282}, "sites": [["Ag", "2c", "1/3", "2/3", 0.25], ["Co", "2a", 0, 0, 0], ["O", "4f", "1/3", "2/3", 0.0778]], "relaxed_in": "r²SCAN", "starting_structure": "a calculated one from the Materials Project"}, "values": {"host_band_gap_eV": 2.76, "stable_charges": [0], "further_charges_may_be_stable": true, "transition_levels": []}, "ground_state": {"method": "r²SCAN", "program": "our DFT code", "energy_above_hull_meV_per_atom": 0, "magnetic_order": "none"}, "notes_on_the_results": {"notes": ["VASP then ran HSE06 on three of the defect's structures and on the perfect cell, with the atoms held. Those are the states that were stable in r²SCAN or might become so, and the hybrid hasn't tested any other charge. The valence-band top is the perfect cell's highest level, moved by r²SCAN's step from its k-point to the true top, and the gap of 2.8 eV is HSE06's by our DFT code.", "The defect is neutral at every Fermi level, with no level found in the gap. No positive state was found to be stable in the gap. No negative state was found to be stable in the gap (though the crossing (0/−2) lies only 0.11 eV inside the conduction band).", "Counting from the valence-band top, the study from r²SCAN's energies, in the same gap, has (0/−1) at 2.43 eV; (−1/−2) at 2.53 eV. Not all of that study's levels are settled.", "At a charge of 0, it has 1 O at 1.44 Å.", "At a charge of 0, HSE06 leaves a force of 1.8 eV/Å, net of any in the perfect cell, on an atom, so that state might gain up to some tenths of an eV by relaxing.", "This method has missed carriers that trap themselves on low-spin Co in its oxides, so it may miss one on Co here, and a level near a band edge may in truth be deeper. No run was made at a positive charge, since the search stops where PBEsol shows no level of the defect's own for more holes, so such a state isn't ruled out. Not every starting structure settled in the search for a distortion that traps a hole at a charge of −2, so a lower state at a charge of −1 may have been missed."], "on_the_method": {"known_error": "This sort of defect wasn't checked systematically, but donors' levels deeper than 0.1 eV were 0.3 eV from measured ones on average, and anion vacancies' 0.5 eV."}}, "run_times": {"this_property": ["Our DFT code, r²SCAN single point (8 atoms, 128 k-points): 3 s on 4 vCPUs (AMD EPYC 9R45).", "Our DFT code, HSE06 single point with band energies (8 atoms, 300 k-points, bands at 4 k-points): 50 s on 16 vCPUs (Intel Xeon).", "Our DFT code, r²SCAN single point with band energies (8 atoms, 300 k-points, bands at 4 k-points): 6 s on 4 vCPUs (Intel Xeon).", "Our DFT code, r²SCAN DFPT Γ-point phonons, permittivity and Born charges with their ground state (8 atoms, 363 k-points, further k-points of its own for the field's response): 21 s on 16 vCPUs (AMD EPYC).", "pydefect, finite-size charge corrections, 8 runs: 2 to 3 s each on 4 vCPUs, summing to 19 s.", "Its runs, timed or not, include those on the perfect crystal, and the semilocal search for the defect's structures."]}}